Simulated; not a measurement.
{"formula": "ZnInGaO4", "space_group": "R3m", "property": "a dopant's or impurity's charge states, levels and formation energy", "of": {"defect": "interstitial B"}, "series": ["Guests between the atoms in ZnInGaO4 (R3m)", "B between the atoms in different crystals"], "results": {"r²SCAN": {"method": {"name": "r²SCAN supercell at one k-point, searched from several starting structures in PBEsol, corrected for its size, and set against HSE06's band edges, with the energies of the states that are stable or nearly so from a larger supercell of 175 atoms", "program": "VASP 6.6.1 for the supercells and the alignment of the band edges, and our DFT code for the host's permittivities, gap in HSE06 and competing phases, with our own scripts for the search, the relaxations and the size correction", "known_error": "As it's run here, against 10 measured levels of interstitials (all in Si or Ge), this method was 0.08 eV off on average, or 7% of the gap (18% at worst), where guessing mid-gap is 27% off. Any that it didn't find in the gap (2) count as at its edge. That passed our mark. The tests of the method as it's run here weren't blind: the calculation, and our rules for which values count, were refined after results on those cases had been seen, though nothing was fitted to them. Formation energies were checked only for 8 interstitial 3d metals in Si, and were 0.43 eV (16%) from measured ones on average, and mostly too low.", "formation_energies": "They are VASP's, all lowered by 0.27 eV, which is our DFT code's difference from it on single points at a charge of +3, each with its own elements. That is because VASP's PAW files here are lighter."}, "values": {"host_band_gap_in_HSE06_eV": 3.03, "stable_charges": [3, 2], "further_charges_may_be_stable": true, "transition_levels": [{"charges": "+3/+2", "above_valence_band_eV": null, "below_conduction_band_eV": null}], "formation_energy_with_fermi_level_at_valence_band_top_eV": {"+3": -5.38, "+2": null}, "formation_energy_with_fermi_level_in_mid_gap_eV": -0.83, "growth_for_these_energies": {"favours_the_defect": "most", "chemical_potentials_from_elements_at_0_K_eV": {"B": -2.19}, "in_equilibrium_with": ["the phases into which the crystal would decompose, in its place", "solid InO from Alexandria", "solid In₂O₃ from the Materials Project", "solid InBO₃ from the Materials Project"]}}, "bader_charges": {"method": "Bader's partition of r²SCAN's density in our DFT code, on VASP's structures and spins, in units of e. They are usually much smaller than formal charges.", "by_the_cell's_charge": {"+3": {"guest": 2.4, "nearest_neighbours": [{"element": "O", "count": 3, "mean_charge": -1.51, "in_the_perfect_crystal": -1.3}]}}}, "second_code": {"method": "Our DFT code repeated the stable states in r²SCAN as single points on VASP's structures and spins, with its own PAW files and its own energies of the elements. It then searched each for a lower electronic state, with the spin free and the atoms held. The structures, the band edges, any change in a larger supercell and any hydrogen-like estimate are taken from the first calculation, so those aren't checked.", "formation_energy_from_the_elements_in_mid_gap": {"VASP_eV": -2.76, "dft_eV": -3.02, "difference_as_percent": -9.6}, "search_by_charge": {"+3": "It found no state more than 0.05 eV lower."}}}, "HSE06": {"method": {"name": "HSE06 supercell at one k-point, with the atoms relaxed from where r²SCAN left them after a search in PBEsol, and corrected for its size, with r²SCAN's changes of energy in a larger supercell of 175 atoms", "program": "Our DFT code, after the semilocal runs in VASP 6.6.1, with our own scripts for the search, the relaxations and the size correction", "known_error": "As it's run here, against 9 measured levels of interstitials (all in Si or Ge), this method was 0.13 eV off on average, or 12% of the gap (28% at worst), where guessing mid-gap is 26% off. Any that it didn't find in the gap (2) count as at its edge. That missed our pass mark, since it lacked over a fifth of the levels. It gave no value for 1 more. The tests of the method as it's run here weren't blind: the calculation, and our rules for which values count, were refined after results on those cases had been seen, though nothing was fitted to them."}, "values": {"host_band_gap_eV": 3.06, "stable_charges": null, "transition_levels": [{"charges": "+3/+2", "above_valence_band_eV": null, "below_conduction_band_eV": null}, {"charges": "+2/+1", "above_valence_band_eV": null, "below_conduction_band_eV": null}, {"charges": "+1/0", "above_valence_band_eV": null, "below_conduction_band_eV": null}]}}, "DD-RSH-CAM": {"method": {"name": "DD-RSH-CAM supercell at one k-point, with the atoms relaxed from where r²SCAN left them after a search in PBEsol, and corrected for its size, with r²SCAN's changes of energy in a larger supercell of 175 atoms", "program": "Our DFT code, after the semilocal runs in VASP 6.6.1, with our own scripts for the search, the relaxations and the size correction", "known_error": "As it's run here, against 9 measured levels of interstitials (all in Si or Ge), this method was 0.23 eV off on average, or 20% of the gap (54% at worst), and mostly too high, where guessing mid-gap is 26% off. Any that it didn't find in the gap (2) count as at its edge. That missed our pass mark, since it lacked over a fifth of the levels. It gave no value for 1 more. The tests of the method as it's run here weren't blind: the calculation, and our rules for which values count, were refined after results on those cases had been seen, though nothing was fitted to them."}, "values": {"host_band_gap_eV": 4.49, "stable_charges": null, "transition_levels": [{"charges": "+3/+2", "above_valence_band_eV": null, "below_conduction_band_eV": null}, {"charges": "+2/+1", "above_valence_band_eV": null, "below_conduction_band_eV": null}, {"charges": "+1/0", "above_valence_band_eV": null, "below_conduction_band_eV": null}]}}}, "agreement": "This defect has settled charges or levels only in r²SCAN, so no other functional confirms them.", "formation_energy_from_the_elements_in_mid_gap": {"about": "The guest comes from its element at 0 K, and any atom that it replaces returns to its own, so no compound limits their chemical potentials. The Fermi level is in the middle of HSE06's gap, and each method has its own lowest charge there. The elements have r²SCAN's structures and magnetic orders in each method, but for weak moments and moves worth under 0.05 eV, and any change that r²SCAN found in a larger supercell is added in each. Unless it's noted otherwise, the r²SCAN and rev-vdW-DF2 values are VASP's, shifted by our DFT code's difference from it on single points in r²SCAN. The HSE06 value comes from the same code and supercells as its levels, with no dispersion forces. The rev-vdW-DF2 value comes from single points in VASP on r²SCAN's structures and spins, at each charge within 0.5 eV of the lowest in r²SCAN. HSE06's and rev-vdW-DF2's formation energies haven't been checked against measurements. The shift of VASP's values is 0.27 eV downwards.", "r²SCAN": {"program": "VASP, shifted towards our DFT code", "charge": 3, "energy_eV": -3.02}, "HSE06": {"program": "our DFT code", "charge": 3, "energy_eV": -3.25, "by_charge_with_fermi_level_at_valence_band_top_eV": {"+3": -7.83}}, "rev-vdW-DF2": {"program": "VASP, shifted towards our DFT code", "charge": 3, "energy_eV": -2.83}, "agreement": {"on_the_sign": "they agree", "spread_eV": 0.42, "spread_as_percent_of_the_mean_size": 14}}, "explaining_quantities": {"about": "These are for the first supercell, and the charges that came out stable, except those whose energy is only an estimate. Each functional relaxes from the last one's structure, and stops once it's predicted to gain under 8 meV more (16 in r²SCAN, after its first step), so distances may be a few hundredths of an Å off its own minimum, or still the last one's. One k-point can split bonds that should be equal, by as much as 6% for a soft centre in a narrow gap, and so a splitting of that size doesn't show a real distortion. A guest's move off its site may be false too. Orbitals are Kohn–Sham ones at the supercell's one k-point, which misses the band edges, and count from that functional's own valence-band top with no correction for the cell's charge, so they aren't transition levels. The nearest atoms needn't all be bonded.", "host_band_edges_on_r²SCAN's_structure_with_the_mean_potentials_aligned": {"r²SCAN": {"valence_band_top_eV": 0.0, "conduction_band_bottom_eV": 1.76}, "HSE06": {"valence_band_top_eV": -0.96, "conduction_band_bottom_eV": 2.07}}, "host_static_permittivity_in_r²SCAN_principal_values": [9.4, 9.4, 13.0], "r²SCAN": {"moments_and_shares": "within VASP's atomic spheres", "by_charge": {"+3": {"nearest_atoms_Å": {"O": [1.38, 1.4, 1.41], "Zn": [2.42]}, "largest_move_of_a_host_atom_Å": 0.6, "the_cell's_moment_μB": 0, "highest_filled_orbital": {"eV": -0.2, "percent_on_the_guest": 0}, "lowest_empty_orbital": {"eV": 2.52, "percent_on_the_guest": 0}}}}, "HSE06": {"moments_and_shares": "Hirshfeld's and Voronoi's, in our DFT code", "by_charge": {"+3": {"is_settled": false, "nearest_atoms_Å": {"O": [1.37, 1.39, 1.4], "Zn": [2.41]}, "largest_move_of_a_host_atom_Å": 0.59, "the_cell's_moment_μB": 0, "highest_filled_orbital": {"eV": -0.2, "percent_on_the_guest": 0}, "lowest_empty_orbital": {"eV": 3.86, "percent_on_the_guest": 1}}}}, "DD-RSH-CAM": {"moments_and_shares": "Hirshfeld's and Voronoi's, in our DFT code", "by_charge": {"+3": {"is_settled": false, "nearest_atoms_Å": {"O": [1.36, 1.38, 1.38], "Zn": [2.4]}, "largest_move_of_a_host_atom_Å": 0.6, "the_cell's_moment_μB": 0, "highest_filled_orbital": {"eV": -0.13, "percent_on_the_guest": 0}, "lowest_empty_orbital": {"eV": 5.35, "percent_on_the_guest": 1}}}}}, "structure": {"host": {"relaxed_in": "r²SCAN", "relaxed_by": "our DFT code", "cell": {"a": 3.311, "c": 25.765}, "sites": [["Zn", "3a", 0, 0, 0], ["In", "3a", 0, 0, 0.2157], ["Ga", "3a", 0, 0, 0.4317], ["O", "3a", 0, 0, 0.0977], ["O", "3a", 0, 0, 0.3553], ["O", "3a", 0, 0, 0.5074], ["O", "3a", 0, 0, 0.9235]], "starting_structure": "a calculated one from the Materials Project"}, "defect_in_r²SCAN": {"supercell_vectors_Å": [[-4.966, -8.601, 0.0], [4.966, -8.601, 0.0], [-1.655, -4.779, 8.588]], "the_16_nearest_atoms_from_the_guest_by_charge_Å": {"+3": [["O", 0.42, 0.26, 1.29], ["O", 0.38, -1.21, -0.59], ["O", -0.85, 0.92, -0.63], ["Zn", -1.29, 1.45, 1.44], ["Zn", 0.62, -1.82, 1.46], ["In", 0.65, 0.37, -2.39], ["O", 2.15, 1.21, -0.82], ["Zn", 2.26, 1.28, 1.17], ["O", -1.11, -0.71, -2.93], ["O", -2.74, -1.56, -0.7], ["In", -1.11, -2.53, -1.72], ["In", -2.75, 0.28, -1.83], ["O", -2.81, 0.33, 1.79], ["O", -1.12, -2.6, 1.79], ["Zn", -2.78, -1.58, 1.27], ["O", 2.32, -0.71, -2.92]]}}}, "notes": {"on all the methods": ["Charges from +3 to −1 were calculated, in a supercell of 63 atoms whose images lie 9.9 Å apart. There, at one mean-value k-point, away from Γ, VASP relaxed 69 defect structures with PBEsol, and then, with r²SCAN, the best at each charge that the defect held. A relaxation stops, often at its first step in the second functional, once it is predicted to gain under 4 meV more in the first or 8 meV in the second (16 after its first step), and that gain is counted. One that runs out of steps may have up to 50 meV left. The size correction (after Kumagai and Oba) uses a static permittivity of 9.4 to 13.0 by axis. Of the structures in PBEsol, 24 began from random places, at a charge of +3. An earlier best structure at each such charge was also relaxed further in PBEsol, towards a tolerance of 0.2 meV. Where PBEsol left other forms near the best there, the lowest few were relaxed in r²SCAN too. Last, one in PBEsol began from the best structure of a nearby charge. That stage, with its finds carried to nearby charges, lowered the first supercell's own state by 0.19 eV at +3.", "Only its likeliest places and some random ones were calculated, so a lower one may have been missed.", "A guest that takes a host atom's site, and leaves that atom between the others, can count as this defect too, but the search often misses such forms. The values aren't compared with those of the two as separate defects, which may cost less.", "Only the nearest neighbours are listed, so longer bonds may be left out.", "Every value leaves out spin–orbit coupling, which in r²SCAN narrows the host's gap by 0.02 eV (1%).", "The host was relaxed with its symmetry kept. On a coarser k-mesh that both codes took, VASP's gap with the supercell's PAW files differs from our DFT code's in HSE06 by −0.051 eV (−1.7%), and in DD-RSH-CAM by −0.065 eV (−1.5%). The conduction-band bottom is set by our DFT code's gap, so depths below it from VASP's cells would change by as much against VASP's own.", "DD-RSH-CAM's share of exact exchange comes from the electronic permittivity in r²SCAN, and wasn't made self-consistent. Fitted to the screening in the random-phase approximation on r²SCAN's bands, its inverse range is 1.45 Å⁻¹.", "The search can still miss a lower structure. In 91 settled defects of a random sample, twelve further random starting structures at each charge that they held lowered the least energy at some Fermi level by over 0.1 eV in 11, in r²SCAN's first supercell. The median of those falls was 0.4 eV (17% of the gap), and the largest 1.9 eV. Counting unstable charges too, 27 of 424 states fell by over 0.1 eV. This record's search had one more round than was tested there, and how often that still misses a structure wasn't measured.", "At a charge of +3, the search's last stage replaced its earlier state, for a gain of under 0.5 eV. That earlier state could still be the lower in a larger supercell or a hybrid.", "To scale any error here, 0.1 eV is 3.3% of this crystal's gap in HSE06. The tests and other runs of ours that the methods' notes cite mostly used earlier builds of the programs."], "on r²SCAN": ["Aligned by the mean electrostatic potential, HSE06's valence-band top lies 0.96 eV below r²SCAN's, and its conduction-band bottom 0.32 eV above r²SCAN's, whose gap is 1.76 eV with the supercell's settings. Unless it is said below, a deep level stays put while those edges move, so its depth changes by that edge's shift.", "With r²SCAN, VASP also relaxed the states that are stable or nearly so in a larger supercell, of 175 atoms whose images lie 12.8 Å apart, and corrected them likewise. That changed their energies by −0.06 eV at +3. The results include those changes, while the structures are the first cell's. Any other charge takes the change of the nearest one that was repeated. Counting from the valence-band top, the first cell alone gave (+3/+2) not settled; (+2/+1) not settled; (+1/0) not settled.", "The level (+3/+2) isn't settled: at a charge of +2, no state was found that holds its electron, but with a calculated band mass of 0.23 free-electron masses that would be bound too tightly for a hydrogen-like model. It isn't known whether the defect can turn negative.", "At a charge of +3, it has 3 O at 1.38 to 1.41 Å.", "These energies put the crystal 22 meV per atom above its competing phases of other formulas, which is within the functional's error, so it is taken as level with them, which narrows the chemical potentials' range or fixes them. From its element at 0 K, whatever else that would form, it costs 2.19 eV less.", "These further numbers aren't settled. By r²SCAN's own states, at +3, +1, 0 and −1, (+1/0) lies 1.58 eV inside the conduction band. A carrier in a wide orbital is counted from its band edge there, and moves with it from r²SCAN to HSE06. The energy of so spread an electron depends on the cell. At its one k-point, the perfect crystal's lowest empty level lies 0.97 eV above the conduction-band bottom. With a calculated band mass of 0.23 free-electron masses, a hydrogen-like model would bind the electron at a charge of +2 by roughly 0.26 eV, though it doesn't hold for so tight an orbit.", "Whether a charge more negative than +2 is stable isn't known, since that turns on an energy that this method can't give.", "These numbers aren't settled, and are only for information. With the Fermi level at the valence-band top, the formation energy came out at −2.60 eV or less at a charge of +2, 0.32 eV or less at +1 and 3.32 eV or less at 0. A bound isn't a run's energy, but that of the next charge with a weakly bound carrier added.", "O₂ is taken as no richer than at 1000 K and 1 bar, and all else is at 0 K. With the Fermi level less than 1.79 eV above the valence-band top its energy is below zero, so it would form until it had pushed the Fermi level back.", "The size correction reaches 1.9 eV in the first supercell, so the energy at a charge of +3 is less sure. HSE06 often makes so wide a gap too narrow, by a few tenths of an eV or, in the widest, by over 2 eV, so levels may lie further from one edge or both than is given, and one just inside the true gap may be missed. The edges' error also passes into the formation energies of charged states, and of those with a shallow or localised carrier.", "The chemical potentials rest on energies at 0 K in r²SCAN, by our DFT code, of the elements, the host and any competing phases, each relaxed within its symmetry and searched for lower magnetic states in small cells. Those phases were picked from lists of known and predicted crystals by earlier calculations and learned potentials' estimates, so one may have been missed. Unmeasured cells that seem to be only the host with a little of the guest weren't counted.", "The potentials depend on a compound of which our lists have no measured structure. If it isn't really so stable, the defect would usually cost less."], "on HSE06": ["Our DFT code then relaxed the perfect cell and four of the defect's structures in HSE06, on the same lattice. The perfect cell's atoms moved by up to 0.01 Å, which gained 0.02 eV, and the defect's structures were given the same moves beforehand. The valence-band top and the gap of 3.06 eV are HSE06's by our DFT code for the crystal's own cell, whose atoms were relaxed likewise, but on a k-mesh and with its symmetry kept. That widened the gap by 0.03 eV.", "At each structure's end our DFT code searched for a lower electronic state, with the net spin free. The atoms were held in that search, so it can miss a state that is lower only once they have moved. For the states that count it found none more than 0.03 eV lower.", "With r²SCAN, VASP also relaxed the states that are stable or nearly so in a larger supercell, of 175 atoms whose images lie 12.8 Å apart, and corrected them likewise. That changed their energies by −0.06 eV at +3. HSE06 wasn't run in that cell, and its energies at those charges are given the same changes. Any other charge takes the change of the nearest one that was repeated.", "As the Fermi level rises through the gap, the defect's charge seems to go from +3 to +2, then +1, then 0. (+3/+2) isn't settled: at a charge of +2, no state was found that holds its electron, but with a calculated band mass of 0.23 free-electron masses that would be bound too tightly for a hydrogen-like model. (+2/+1) isn't settled: at a charge of +2, no state was found that holds its electron, but with a calculated band mass of 0.23 free-electron masses that would be bound too tightly for a hydrogen-like model. (+1/0) isn't settled: at a charge of +1, a further electron may well be held like the one before it, but this method can't show by how much. It isn't known whether the defect can turn negative.", "Counting from the valence-band top, the study from r²SCAN's energies, in HSE06's gap of 3.03 eV on r²SCAN's structure, has (+3/+2) not settled; (+2/+1) not settled; (+1/0) not settled. Not all of that study's levels are settled.", "At a charge of +3, it has 3 O at 1.39 Å.", "In HSE06 some of the charge is in a band at a charge of +2 and +1, so those are left out.", "The defect's own relaxation in HSE06 gained 0.05 eV at +3 and 0.05 eV at 0.", "These further numbers aren't settled. States at a charge of +2 and +1 aren't counted, since some of the charge is in a band. If they are counted, then by HSE06's own states, at +3, +2, +1 and 0, (+3/+2) lies 0.14 eV inside the conduction band, (+2/+1) lies 0.69 eV inside the conduction band and (+1/0) lies 1.34 eV inside the conduction band. The energy of so spread an electron depends on the cell. At its one k-point, the perfect crystal's lowest empty level lies 0.99 eV above the conduction-band bottom, and the electron gains up to 0.18 eV by exchange with itself.", "HSE06 often makes so wide a gap too narrow, by a few tenths of an eV or, in the widest, by over 2 eV, so levels may lie further from one edge or both than is given, and one just inside the true gap may be missed."], "on DD-RSH-CAM": ["Our DFT code then relaxed the perfect cell and four of the defect's structures in DD-RSH-CAM, on the same lattice. The perfect cell's atoms moved by up to 0.02 Å, which gained 0.06 eV, and the defect's structures were given the same moves beforehand. The valence-band top and the gap of 4.49 eV are DD-RSH-CAM's by our DFT code for the crystal's own cell, whose atoms were relaxed likewise, but on a k-mesh and with its symmetry kept. That widened the gap by 0.06 eV. DD-RSH-CAM's share of exact exchange falls from 100% at short range to 24% at long range, which is the inverse of the crystal's electronic permittivity, and is half way between at 0.3 Å.", "At each structure's end our DFT code searched for a lower electronic state, with the net spin free. The atoms were held in that search, so it can miss a state that is lower only once they have moved. For the states that count it found none more than 0.03 eV lower.", "With r²SCAN, VASP also relaxed the states that are stable or nearly so in a larger supercell, of 175 atoms whose images lie 12.8 Å apart, and corrected them likewise. That changed their energies by −0.06 eV at +3. DD-RSH-CAM wasn't run in that cell, and its energies at those charges are given the same changes. Any other charge takes the change of the nearest one that was repeated.", "As the Fermi level rises through the gap, the defect's charge seems to go from +3 to +2, then +1, then 0. (+3/+2) isn't settled: at a charge of +2, no state was found that holds its electron, but with a calculated band mass of 0.23 free-electron masses that would be bound too tightly for a hydrogen-like model. (+2/+1) isn't settled: at a charge of +2, no state was found that holds its electron, but with a calculated band mass of 0.23 free-electron masses that would be bound too tightly for a hydrogen-like model. (+1/0) isn't settled: at a charge of +1, a further electron may well be held like the one before it, but this method can't show by how much. It isn't known whether the defect can turn negative.", "Counting from the valence-band top, the study from r²SCAN's energies, in HSE06's gap of 3.0 eV, has (+3/+2) not settled; (+2/+1) not settled; (+1/0) not settled. Not all of that study's levels are settled.", "At a charge of +3, it has 3 O at 1.37 Å.", "At a charge of +1 it can rearrange, but the best such structure that was found misses being stable by 0.58 eV where it comes nearest: it has 3 O at 1.38 Å.", "In DD-RSH-CAM some of the charge is in a band at a charge of +2, so that state is left out.", "The defect's own relaxation in DD-RSH-CAM gained 0.15 eV at +3, 0.14 eV at +1 and 0.14 eV at 0.", "These further numbers aren't settled. A state at a charge of +2 isn't counted, since some of the charge is in a band. If it is counted, then by DD-RSH-CAM's own states, at +3, +2, +1 and 0, (+3/+2) lies 0.03 eV below the conduction-band bottom, (+2/+1) lies 0.25 eV inside the conduction band and (+1/0) lies 1.05 eV inside the conduction band. The energy of so spread an electron depends on the cell. At its one k-point, the perfect crystal's lowest empty level lies 1.03 eV above the conduction-band bottom, and the electron gains up to 0.48 eV by exchange with itself.", "In our tests on oxides of Zn, Cd or main-group metals, DD-RSH-CAM's gap was usually wider than the measured one, in nine of them by 0.7 eV on average. So this gap may be too wide, and levels may lie nearer one edge or both than is given."]}, "run_times": ["HSE06 single point, with a search for lower states, in our DFT code (63 atoms): 18 s on one H100.", "HSE06 relaxation, with a search for lower states, in our DFT code, 2 runs (63 to 64 atoms): 13 to 18 s each on one H100.", "HSE06 band edges of the host in our DFT code (7 atoms): 11 s on 16 vCPUs (AMD EPYC).", "HSE06 relaxation of the host's own cell in our DFT code (7 atoms): 36 s on 8 vCPUs (AMD EPYC).", "HSE06 band edges of the host in our DFT code (7 atoms): 19 s on 8 vCPUs (AMD EPYC).", "HSE06 relaxation, with a search for lower states, in our DFT code, 3 runs (64 atoms): 18 to 34 s each on one H200.", "DD-RSH-CAM single point, with a search for lower states, in our DFT code (63 atoms): 24 s on one H100.", "DD-RSH-CAM relaxation, with a search for lower states, in our DFT code, 5 runs (63 to 64 atoms): 16 to 41 s each on one H200.", "DD-RSH-CAM band edges of the host in our DFT code (7 atoms): 19 s on 16 vCPUs (AMD EPYC).", "DD-RSH-CAM relaxation of the host's own cell in our DFT code (7 atoms): 60 s on 8 vCPUs (AMD EPYC).", "DD-RSH-CAM band edges of the host in our DFT code (7 atoms): 63 s on 8 vCPUs (Intel Xeon).", "HSE06 single point of a reference in our DFT code (12 atoms): 20 s on 8 vCPUs (AMD EPYC).", "r²SCAN single point, with a search for lower states, in our DFT code, 2 runs (63 to 64 atoms): 24 to 55 s each on 8 vCPUs (AMD EPYC).", "r²SCAN single point of a reference in our DFT code (12 atoms): 4 s on 8 vCPUs (AMD EPYC)."]}